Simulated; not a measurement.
{"formula": "Ni20Ga3B6", "space_group": "Fm-3m", "property": "Bader charges", "method": {"name": "r²SCAN, with Bader's analysis of the density", "program": "our DFT code", "known_error": "In our tests on over 100 crystals, our DFT code's and VASP's mean charges of an element differed by 0.01 e in the median, and by about 0.3 e at most, in perchlorates, where our DFT code's match a calculation with all the electrons."}, "notes": ["Sites are numbered by element in the order of the structure's list, and are given only where an element's atoms differ by 0.05 e or more.", "A Bader charge is not an oxidation state: in a salt it's usually smaller, and in an alloy it also counts how the atoms share the space.", "Our own script averages the atoms' charges, and gives any maximum of the density on a bond between two like atoms of a non-metal or metalloid to those atoms.", "Electrons between the atoms, as in an electride, count as an atom's unless the density has a maximum there."], "structure": {"cell": {"a": 10.4}, "sites": [["Ni", "32f", 0.3822, 0.3822, 0.3822], ["Ni", "48h", 0, 0.1688, 0.1688], ["Ga", "4a", 0, 0, 0], ["Ga", "8c", 0.25, 0.25, 0.25], ["B", "24e", 0.2761, 0, 0]], "relaxed_in": "r²SCAN", "starting_structure": "a calculated one from the Materials Project"}, "values": {"mean_charges_e": {"Ni": 0.0, "Ga": 0.59, "B": -0.3}, "charges_of_unlike_sites_e": {"Ga1": 0.69, "Ga2": 0.54}, "mean_basin_volumes_Å3": {"Ni": 10.2, "Ga": 11.2, "B": 7.1}}, "ground_state": {"method": "r²SCAN", "program": "our DFT code", "energy_above_hull_meV_per_atom": 0, "magnetic_order": "none"}, "run_times": {"this_property": ["Our DFT code, r²SCAN single point with Bader charges (29 atoms, 7×7×7 k-mesh): 29 s on 16 vCPUs (AMD EPYC)."]}}